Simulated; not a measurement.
{"formula": "Ba4Al3Ge5", "space_group": "P-6m2", "property": "relaxed structure and formation energy", "method": {"name": "r²SCAN", "program": "dft", "known_error": "On alloys and other crystals with few anions or none in our tests, it missed measured formation enthalpies by 0.05 eV per atom and volumes by 1.5% on average. Its competing phases and elements may have used any of our builds. Put on one zero, their energies agreed within 0.13 meV per atom in nine of ten, but about one magnetic run in fifty ended in another state."}, "notes": ["A learned potential took the relaxation's first steps, and DFT finished it. No distortion of lower symmetry was looked for, except any that an order of spins or orbitals brings, so the crystal may be unstable against one.", "The hull is built from a list of measured and predicted phases of these elements, in the same method. Most of those were relaxed by a learned potential and then loosely by DFT, which in a few left the potential's cell as it was.", "The states at the Fermi level are averaged over about 0.1 eV.", "A label such as Ba1 counts that element's sites, in the structure's order.", "The formation energy is relative to bcc Ba, fcc Al and diamond Ge.", "Our list of phases has no other structure of this formula, so none was compared."], "structure": {"cell": {"a": 4.37, "c": 20.544}, "sites": [["Ba", "2g", 0, 0, 0.1263], ["Ba", "2g", 0, 0, 0.3812], ["Al", "1c", "1/3", "2/3", 0], ["Al", "2i", "2/3", "1/3", 0.2513], ["Ge", "1d", "1/3", "2/3", 0.5], ["Ge", "1e", "2/3", "1/3", 0], ["Ge", "1f", "2/3", "1/3", 0.5], ["Ge", "2h", "1/3", "2/3", 0.2533]], "relaxed_in": "r²SCAN", "before_relaxation": {"source": "a calculated one, made by putting other elements into a structure from the Materials Project or the Crystallography Open Database and relaxing it with the learned potential PET-OMat", "space_group": "P-6m2", "cell": {"a": 4.418, "c": 20.415}, "sites": [["Ba", "2g", 0, 0, 0.1257], ["Ba", "2g", 0, 0, 0.3787], ["Al", "1c", "1/3", "2/3", 0], ["Al", "2i", "2/3", "1/3", 0.2516], ["Ge", "1d", "1/3", "2/3", 0.5], ["Ge", "1e", "2/3", "1/3", 0], ["Ge", "1f", "2/3", "1/3", 0.5], ["Ge", "2h", "1/3", "2/3", 0.2508]]}}, "values": {"formation_energy_eV_per_atom": -0.567, "energy_above_hull_meV_per_atom": 34, "cohesive_energy_eV_per_atom": 3.76, "band_gap_eV": 0.0, "states_at_fermi_level_per_eV_per_atom": 0.41, "unenhanced_sommerfeld_coefficient_mJ_per_K2_per_mol_of_atoms": 0.97, "density_g_per_cm3": 4.85, "volume_Å3_per_atom": 28.32, "magnetic_order": "none", "dimensions_of_bonding": 3, "is_polar": false, "nearest_neighbours_Å": {"Al–Ge": 2.52, "Ge–Ge": 2.52, "Ba–Ge": 3.51, "Ba–Al": 3.6}, "neighbours": {"Ba1": "6 Al (3 at 3.60 and 3 at 3.62 Å), 6 Ge (3 at 3.62 and 3 at 3.63 Å) and 6 Ba at 4.37 Å", "Ba2": "9 Ge (6 at 3.51 and 3 at 3.64 Å), 3 Al at 3.67 Å and 6 Ba at 4.37 Å", "Al1 and Al2": "3 Ge at 2.52 Å and 6 Ba at 3.60 to 3.67 Å", "Ge1 and Ge3": "3 Ge at 2.52 Å and 6 Ba at 3.51 Å", "Ge2 and Ge4": "3 Al at 2.52 Å and 6 Ba at 3.62 to 3.64 Å"}, "lowest_mixture_of_other_formulas": [{"formula": "Ba3Al2Ge4", "space_group": "C2/m", "share_of_atoms": 0.75, "formation_energy_eV_per_atom": -0.611, "structure_is_by_analogy": true}, {"formula": "BaAlGe", "space_group": "P-6m2", "share_of_atoms": 0.25, "formation_energy_eV_per_atom": -0.572, "structure_is_from": "the Materials Project"}], "energy_above_that_mixture_meV_per_atom": 34}, "notes_on_the_results": {"notes": ["No moments survive from a start with parallel spins. The first, coarse run had moments, which died in the relaxation."]}, "run_times": {"relaxation_and_ground_state": ["The learned potential PET-MAD, first guess at the structure, which DFT may not use (12 atoms): 10 s on 4 vCPUs (AMD EPYC).", "r²SCAN single point, 4 runs (12 atoms): from 14 s (128 k-points, light settings) to 36 s (54 k-points, spin-polarised) on 4 vCPUs (AMD EPYC), summing to 97 s.", "r²SCAN relaxation, 2 runs (12 atoms, 162 k-points, spin-polarised, 4 steps): 20 to 25 s each on 16 vCPUs (AMD EPYC).", "r²SCAN single point with band energies (12 atoms, 162 k-points, bands at 90 k-points): 19 s on 16 vCPUs (AMD EPYC).", "Together these used 24 vCPU-minutes."]}}